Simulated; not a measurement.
{"formula": "ZrGeSi", "space_group": "Cmcm", "property": "plasma frequency and Fermi velocity", "method": {"name": "r²SCAN", "program": "The DFT code and BoltzTraP2 26.3.1", "known_error": "In our tests on 28 metals, its plasma frequencies missed the measured ones by 13% in the median and were mostly too high, most of all in the magnets Fe and FeSn, at 1.7 and 2.6 times the measured."}, "notes": ["BoltzTraP2 interpolated the bands from 6084 irreducible k-points. The sums over the Fermi surface are at 300 K, without spin–orbit coupling. The plasma frequency is Drude's, unscreened. All electrons are taken to have one mean free path λ, which isn't calculated. Correlations that make electrons heavier are left out."], "structure": {"cell": {"a": 3.761, "b": 15.028, "c": 3.718}, "sites": [["Zr", "4c", 0, 0.103, 0.25], ["Ge", "4c", 0, 0.7496, 0.25], ["Si", "4c", 0, 0.4494, 0.25]], "relaxed_in": "r²SCAN", "starting_structure": "a calculated one from the Alexandria database"}, "values": {"plasma_frequency_eV": 3.3, "rms_fermi_velocity_1e5_m_per_s": 6.12, "resistivity_times_mean_free_path_1e-16_ohm_m2": 29.8, "lowest_plasma_frequency_eV": 2.05, "highest_plasma_frequency_eV": 3.91, "resistivity_times_mean_free_path_along_best_axis_1e-16_ohm_m2": 22.7, "resistivity_times_mean_free_path_along_worst_axis_1e-16_ohm_m2": 60.8}, "ground_state": {"method": "r²SCAN", "program": "dft", "energy_above_hull_meV_per_atom": 8, "magnetic_order": "none"}, "notes_on_the_results": {"notes": ["The plasma frequency is 3.91 eV along a, 3.62 along c and 2.05 along b, with a root mean square of 3.30. On their own k-mesh, these sums have 0.19 states per eV and atom at the Fermi level.", "The resistivity times λ is 22.7 × 10⁻¹⁶ Ω m² along a, 24.9 along c and 60.8 along b, with a harmonic mean of 29.8."]}, "run_times": {"this_property": ["r²SCAN single point with band energies (6 atoms, 448 k-points, bands at 132 k-points): 12 s on 4 vCPUs (AMD EPYC).", "r²SCAN single point with band energies, 9 runs (6 atoms, 448 k-points): from 8 s (bands at 320 k-points) to 25 s (bands at 3,042 k-points) on 16 vCPUs, summing to 2.0 min.", "BoltzTraP2, band interpolation and Boltzmann transport, 4 runs (6 atoms, 4 bands): from 4 s (132 irreducible k-points) to 33 s (2,290 irreducible k-points) on 4 vCPUs (AMD EPYC), summing to 50 s.", "BoltzTraP2, band interpolation and Boltzmann transport (6 atoms, 4 bands, 6,084 irreducible k-points): 1.7 min on 32 vCPUs (Intel Xeon).", "Together these used 92 vCPU-minutes."]}}